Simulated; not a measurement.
{"formula": "LiCo(SO4)F", "space_group": "P-1", "property": "relaxed structure and formation energy", "method": {"name": "r²SCAN+U (U = 2.3 eV on Co)", "program": "dft", "known_error": "On oxides and halides with a U in our tests, it missed measured formation enthalpies by 0.03 eV per atom and volumes by 1% on average. Its competing phases and elements may have used any of our builds. Put on one zero, their energies agreed within 0.13 meV per atom in nine of ten, but about one magnetic run in fifty ended in another state."}, "notes": ["A learned potential took the relaxation's first steps, and DFT finished it. No distortion of lower symmetry was looked for, except any that an order of spins or orbitals brings, so the crystal may be unstable against one.", "The hull is built from a list of measured and predicted phases of these elements, in the same method. Most of those were relaxed by a learned potential and then loosely by DFT, which in a few left the potential's cell as it was.", "The energies of the metals with a U, and of O₂, F₂ and Cl₂, each have a shift that is fitted to measured formation enthalpies.", "In our tests on fluorides of Cr and Co, the method favoured the metal's higher valence by about 0.2 eV per metal atom, which bears on the energy above the hull.", "A label such as Co1 counts that element's sites, in the structure's order.", "The formation energy is relative to bcc Li, Co's fitted energy, orthorhombic S₈, O₂'s fitted energy and F₂'s fitted energy.", "Our list of phases has no other structure of this formula, so none was compared.", "Its gap is called direct or indirect in the zone of the magnetic cell, which is twice as large as the crystal's primitive cell and folds its bands.", "In our tests on oxides, the gap in r²SCAN with a U missed measured ones by 0.5 eV on average, and was about as often too wide as too narrow.", "r²SCAN+U can choose the wrong magnetic order, or give one to a crystal that really has none."], "caution": "Some of these results are doubtful; see the notes after them.", "structure": {"cell": {"a": 5.163, "b": 5.433, "c": 7.217, "alpha": 106.47, "beta": 108.25, "gamma": 99.05}, "sites": [["Li", "2i", 0.281, 0.6485, 0.3049], ["Co", "1a", 0, 0, 0], ["Co", "1b", 0, 0, 0.5], ["S", "2i", 0.3231, 0.6441, 0.7525], ["O", "2i", 0.088, 0.646, 0.8292], ["O", "2i", 0.2861, 0.7824, 0.5995], ["O", "2i", 0.3208, 0.3643, 0.6456], ["O", "2i", 0.4027, 0.2314, 0.0729], ["F", "2i", 0.1296, 0.918, 0.2604]], "relaxed_in": "r²SCAN+U (U = 2.3 eV on Co)", "before_relaxation": {"source": "a calculated one from the Materials Project", "space_group": "P-1", "cell": {"a": 5.232, "b": 5.505, "c": 7.338, "alpha": 107.69, "beta": 108.13, "gamma": 97.03}, "sites": [["Li", "2i", 0.2658, 0.6261, 0.2868], ["Co", "1a", 0, 0, 0], ["Co", "1b", 0, 0, 0.5], ["S", "2i", 0.3261, 0.6364, 0.7463], ["O", "2i", 0.1087, 0.6555, 0.8391], ["O", "2i", 0.2757, 0.7652, 0.5905], ["O", "2i", 0.3186, 0.353, 0.643], ["O", "2i", 0.3938, 0.2471, 0.0926], ["F", "2i", 0.117, 0.9087, 0.2545]]}}, "values": {"formation_energy_eV_per_atom": -1.954, "energy_above_hull_meV_per_atom": 6, "band_gap_eV": 3.76, "gap_is_direct": true, "least_direct_gap_eV": 3.76, "density_g_per_cm3": 3.39, "volume_Å3_per_atom": 11.09, "magnetic_order": "antiferromagnetic", "kind_of_order_is_decided_in_this_method": true, "net_moment_μB_per_formula_unit": 0.0, "dimensions_of_bonding": 3, "is_polar": false, "nearest_neighbours_Å": {"S–O": 1.47, "Li–F": 1.82, "Co–F": 1.99}, "neighbours": {"Li": "1 F at 1.82 Å and 3 O (1 at 1.99 and 2 at 2.03 Å) [LiFO₃, with angles of 88 to 131°; 1 more O at 2.70 Å]", "Co1 and Co2": "2 F at 1.99 to 2.00 Å and 4 O at 2.07 to 2.17 Å [CoF₂O₄ octahedron, angles 81 to 99°]", "S": "4 O (1 at 1.47, 2 at 1.48 and 1 at 1.49 Å)", "O1, O2 and O3": "1 S at 1.48 to 1.49 Å, 1 Li at 1.99 to 2.03 Å and 1 Co at 2.11 to 2.17 Å", "O4": "1 S at 1.47 Å and 1 Co at 2.07 Å (S–O–Co 141°)", "F": "1 Li at 1.82 Å and 2 Co at 1.99 and 2.00 Å"}, "shortest_distances_of_other_pairs_Å": {"Li–Co": 2.89, "Co–Co": 3.61, "Li–Li": 3.85}, "lowest_mixture_of_other_formulas": [{"formula": "CoSO4", "space_group": "Cmcm", "share_of_atoms": 0.75, "formation_energy_eV_per_atom": -1.553, "structure_is_from": "the Materials Project"}, {"formula": "LiF", "space_group": "Fm-3m", "share_of_atoms": 0.25, "formation_energy_eV_per_atom": -3.182, "structure_is_from": "the Materials Project"}], "energy_above_that_mixture_meV_per_atom": 6}, "notes_on_the_results": {"notes": ["Through its 3 O and 1 F, Li shares an edge with 1 Co, and corners with 3 Co and 3 S. Through its 4 O and 2 F, Co1 shares corners with 4 Li, 2 Co (Co–F–Co 129°) and 4 S. Through its 4 O and 2 F, Co2 shares edges with 2 Li, and corners with 2 Li, 2 Co (Co–F–Co 129°) and 4 S. Through its 4 O, S shares corners with 3 Li and 4 Co.", "The relaxed crystal is itself among the listed phases, one from the Materials Project, and the Materials Project or the COD lists a sample in its space group.", "Occupations of the d shells' natural orbitals, out of 1 for each spin, with U = 2.3 eV on Co: Co1, majority 1.00 × 3, 0.99 × 2 and minority 1.00 × 2, 0.10, 0.08, 0.03; Co2, majority 1.00 × 3, 0.99 × 2 and minority 1.00 × 2, 0.10, 0.09, 0.03.", "The electrons with a U may settle in several states, and this is the lowest that a search found in this cell."]}, "run_times": {"relaxation_and_ground_state": ["r²SCAN+U single point, 19 runs (spin-polarised): from 9 s (32 atoms, 24 k-points, light settings) to 51 s (32 atoms, 120 k-points) on 16 vCPUs (AMD EPYC), summing to 5.3 min.", "r²SCAN+U single point, 6 runs (16 atoms, light settings): from 10 s (45 k-points) to 18 s (48 k-points, spin-polarised) on 4 vCPUs (AMD EPYC), summing to 96 s.", "r²SCAN+U search for the lowest filling of the orbitals, 2 runs (spin-polarised, light settings): 50 s (32 atoms, 8 k-points) and 1.7 min (16 atoms, 18 k-points) on 4 vCPUs (AMD EPYC).", "r²SCAN+U relaxation (16 atoms, 60 k-points, spin-polarised, 8 steps): 28 s on 16 vCPUs (AMD EPYC).", "r²SCAN+U single point with band energies, 3 runs (32 atoms, 120 k-points, spin-polarised): from 31 s (bands at 30 k-points) to 89 s (bands at 45 k-points) on 16 vCPUs (AMD EPYC), summing to 3.5 min.", "Together these used 2.7 vCPU-hours."]}}